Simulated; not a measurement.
{"material": "amorphous Ge₄₈Sb₁₄Te₃₈", "nominal_atomic_percent": {"Ge": 48.0, "Sb": 14.0, "Te": 38.0}, "how_its_cells_were_made": "A learned potential (a NEP) cooled 6 melts of about 100 atoms (starting temperature 1200 K) at 0.7 K/ps, under 0.3 GPa, and another, PET-MAD, annealed them. VASP, in r²SCAN+rVV10 without spin, then relaxed each glass's atoms and volume at 0 K. The melts were cooled under a load, which was chosen to bring six trial glasses near their measured densities. So fast a quench leaves more disorder than a real glass has, and the composition may really crystallise or unmix.", "cell": "Number 3 of 6. One cell's values scatter about the glass's.", "atoms_in_the_cell": {"Ge": 48, "Sb": 14, "Te": 38}, "structure": {"method": "A learned potential's quench, last relaxed in r²SCAN+rVV10 by our DFT code.", "cubic_cell_side_angstrom": 14.414, "positions_angstrom": {"Ge": [[12.66, 12.72, 13.52], [3.18, 0.45, 5.88], [12.2, 12.46, 6.1], [4.32, 3.79, 12.92], [2.03, 3.93, 5.64], [9.0, 3.68, 13.57], [2.51, 4.79, 0.02], [9.89, 4.48, 9.38], [11.82, 0.88, 13.34], [5.92, 5.72, 1.69], [12.84, 7.31, 2.24], [6.54, 13.13, 12.89], [7.86, 7.9, 3.57], [6.22, 5.75, 4.28], [13.36, 12.65, 2.43], [0.47, 6.51, 3.37], [0.44, 6.01, 13.72], [0.47, 7.52, 5.62], [0.49, 10.44, 8.04], [4.26, 9.82, 8.92], [8.62, 0.22, 7.16], [2.63, 7.58, 2.84], [11.98, 8.97, 3.92], [1.07, 2.68, 12.06], [13.34, 11.01, 4.4], [7.17, 6.12, 6.61], [4.3, 12.46, 3.18], [4.87, 13.53, 9.29], [2.4, 10.38, 13.9], [1.66, 1.98, 7.12], [6.11, 8.17, 9.2], [5.27, 1.28, 4.98], [12.79, 10.05, 9.3], [9.42, 4.72, 1.41], [3.79, 6.66, 0.91], [9.94, 11.9, 12.64], [1.12, 12.79, 8.38], [4.25, 1.2, 10.48], [11.8, 5.27, 5.87], [13.05, 4.39, 14.29], [12.26, 0.58, 2.91], [7.32, 13.22, 8.88], [3.38, 13.05, 7.45], [6.29, 10.05, 0.26], [7.42, 4.44, 10.01], [7.75, 1.41, 13.36], [11.8, 5.08, 1.86], [0.55, 4.09, 3.69]], "Sb": [[12.56, 7.35, 10.29], [4.14, 7.52, 5.08], [7.98, 8.69, 7.27], [13.85, 8.48, 0.01], [7.58, 8.33, 11.46], [4.38, 10.86, 6.38], [1.17, 10.09, 5.5], [2.09, 2.89, 1.86], [12.38, 3.31, 3.83], [14.14, 14.27, 6.6], [2.32, 6.19, 7.0], [1.12, 13.34, 10.99], [12.07, 1.87, 6.75], [5.42, 5.61, 8.62]], "Te": [[7.89, 11.38, 10.83], [11.41, 3.68, 12.33], [8.46, 3.69, 3.53], [4.0, 8.22, 13.28], [0.51, 5.91, 11.13], [0.65, 13.05, 0.39], [13.29, 4.2, 7.83], [5.93, 9.61, 2.92], [11.5, 7.97, 12.81], [10.86, 11.48, 8.16], [9.31, 4.48, 6.74], [1.77, 9.93, 2.11], [8.18, 7.07, 1.02], [14.24, 2.06, 0.28], [1.93, 8.78, 9.45], [13.81, 11.1, 11.59], [10.28, 1.5, 8.89], [4.1, 11.59, 10.9], [7.22, 5.51, 12.37], [9.49, 7.43, 9.48], [11.71, 11.11, 1.04], [7.08, 11.79, 6.62], [10.46, 13.85, 4.67], [10.3, 1.01, 1.2], [6.56, 1.97, 7.12], [3.29, 1.17, 12.93], [6.33, 14.31, 3.1], [6.8, 1.96, 10.78], [4.47, 12.14, 0.33], [9.72, 0.1, 11.85], [2.87, 3.04, 9.31], [12.35, 7.87, 6.45], [13.76, 1.07, 10.71], [1.98, 13.98, 3.75], [9.58, 9.9, 3.86], [5.8, 3.25, 0.75], [4.3, 3.66, 4.18], [8.24, 12.23, 0.33]]}}, "density": {"method": "The volume that VASP's r²SCAN+rVV10 gave after the learned potential's quench.", "known_error": "It was about 4% under the measured density in 32 chalcogenide glasses and films.", "g_per_cm3": 5.57}, "thermal_conductivity": {"method": "Calculated by the harmonic theory of Allen and Feldman, in r²SCAN+rVV10 without spin, by our plane-wave PAW DFT code. That relaxed the cell's atoms again at its volume, to 0.003 eV/Å, and found its force constants by perturbation theory, at 300 eV and Γ. They were interpolated to 4×4×4 wavevectors. The long-ranged forces of the Born charges are left out in this cell, where the filled and empty levels at that k-point, which may be a defect's, lie within 0.5 eV, and the levels there are smeared by 0.05 eV. A mode's diffusivity sums its couplings to the others by the heat flux, and we gave that sum's delta function a Gaussian's standard deviation of 0.34 meV, which is four spacings of the lower half of the modes. The modes have Bose–Einstein statistics, and the structure is frozen at every temperature. Anharmonicity, the long free paths of sound waves, any electrons' heat and a film's interfaces are left out.", "known_error": "It usually reads low, and it failed its check on changes. For about 35 chalcogenide glasses and films at room temperature, it gave a median of about 0.75 of the measured value, and 0.6 to 1.15 for eight in ten. Most bulk selenides read about 0.7, as did Ge₂Sb₂Te₅, the best-measured film, while one laboratory's films and two Te-rich glasses mostly read high. It followed the changes among bulk Ge–Ga–Se glasses, but among like tellurides it did worse than assuming none. Other temperatures are unchecked, and many such glasses soften or crystallise below 600 K.", "at_300_k_w_per_m_k": 0.168, "along_x_y_and_z_at_300_k_w_per_m_k": [0.165, 0.176, 0.162], "by_temperature_w_per_m_k": {"100 K": 0.155, "150 K": 0.162, "200 K": 0.165, "250 K": 0.167, "300 K": 0.168, "400 K": 0.168, "500 K": 0.169, "600 K": 0.169}}, "run_times": ["r²SCAN+rVV10 relaxation, perturbation theory and Allen–Feldman sums in our DFT code (100 atoms): 948 s on 16 vCPUs (AMD EPYC)."]}